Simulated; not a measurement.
{"fragment": "Rh(C2H4)(acac)", "formula": "RhC7H11O2", "abbreviations": {"acac": "acetylacetonate, C5H7O2"}, "face": "Rh(211)", "about": "Part of a network of reactions for the thermal atomic layer deposition of Rh on itself. The slab was cut from the crystal at rev-vdW-DF2's lattice (a = 3.811 Å), and is 8.4 Å thick, with its lowest 50% of atoms held. It has (111) terraces three atoms wide, between (100) steps. In rev-vdW-DF2's tests of this slab with Cl, CO and an adatom, a finer k-mesh than the energies' moved an energy of adsorption by up to 0.02 eV (1.3%), a wider cell (where the site was the same) by 0.006 eV (0.4%), and more held layers by 0.03 eV (1.7%), where the percentages are of those energies' mean size. The clean slab has no moment in rev-vdW-DF2, but r²SCAN+rVV10 has a magnetic state that is 2 meV an atom lower, which isn't used.", "method": "Plane-wave PAW DFT. rev-vdW-DF2 made the structures and vibrations, from starts that learned potentials proposed, and r²SCAN+rVV10, optB88-vdW and RPBE are single points on those structures. optB88-vdW is close kin to rev-vdW-DF2, so their agreement shows little, and RPBE has no dispersion, so it binds large fragments too weakly. A star marks what is adsorbed. Each fragment is alone in its cell on a clean face, where a film that grows is crowded and rough. Energies are electronic, with no zero-point energy unless they say so. The slab is Rh120, with its lowest 60 atoms held, in a cell of 1.78 nm² by 25 Å, with a dipole correction. Its k-mesh is 2×2 shifted for structures and 2×2 shifted for energies, which are extrapolated from a Gaussian smearing of 0.2 eV. Each energy had a search for lower electronic states. rev-vdW-DF2's also tested for a magnet, and the other methods have spin only where it found one. Free molecules and solids were relaxed in rev-vdW-DF2 too, in cells and meshes of their own, and each method has one cutoff for them and the slab. Atoms count as bonded within 1.22 times the sum of their covalent radii plus 0.1 Å, and hollows of different stacking aren't told apart. Wavenumbers are with the slab held still, so by the reduced mass the stretch of a bond to one of its atoms is too low, by up to about half where that atom is much the lighter.", "search": "The learned potential PET-MAD relaxed 112 starts, which were made by docking it at random sites. It then tried 96 changes to the lowest. Another learned potential relaxed 144 more starts. DFT relaxed 4 of the proposed structures.", "known_errors": ["Against 9 binding energies of H, O and small molecules on Ru, Rh and Ir, derived from measurements, the mean absolute error was 0.33 eV (29% of the mean size) in rev-vdW-DF2, 0.49 (43%) in r²SCAN+rVV10, 0.33 (29%) in optB88-vdW and 0.29 (25%) in RPBE. In rev-vdW-DF2, all of them were too strong. RPBE's error is mostly that of NH₃ and two alkanes, which it binds too weakly or not at all. In rev-vdW-DF2, 7 differences between them of over 0.2 eV (0.61 on average) were 25% off, and 100% had the right sign. So rev-vdW-DF2 missed our pass mark (0.2 eV and 25%, with differences under 50% off and 85% right in sign). Trends between faces are barely tested. No measured case had a halogen, a precursor or a large ligand, or was on Mo or a compound.", "In all 26 whole reactions that were checked against tabulated enthalpies (of metal halides, carbonyls and RuO₄), all four methods put the way from the gaseous precursor to the film too far uphill, by a mean 1.6 to 1.9 eV a molecule (47% to 57% of the mean size). Their spread doesn't show this error, and how it's shared among the steps is unknown.", "A random 75 early fragments were searched again, about three times as hard and from another seed. In rev-vdW-DF2 that found a state over 0.1 eV lower (3% of a mean formation energy) in 6 of them, by at most 0.8 eV. The larger ones among them had had about 50 to 65 starts on PET-MAD, where later ones have 112."], "first_starts_that_became_something_else_on_PET-MAD": {"Rh(CH2CH)(acac)* + H*": 4, "RhH(CH2CH)(acac)*": 3, "Rh(C2H4)* + acac*": 1, "RhH(CH3C(O)CC(CH3)O)(CH2CH)* + H*": 1}, "formation_energy_eV": {"reaction": "Rh(solid) + 7 CH4(g) + 2 H2O(g) → Rh(C2H4)(acac)* + 10.5 H2(g)", "rev-vdW-DF2": 5.11, "r²SCAN+rVV10": 5.46, "optB88-vdW": 4.92, "RPBE": 8.33, "range": "3.41 eV, 57% of their mean size (0.54 eV without RPBE)", "signs": "agree"}, "in_rev-vdW-DF2": {"bonded": "Rh to 5 Rh; C to 1 Rh (×2); O to 2 Rh", "bonds_to_the_slab_Å": {"Rh1–Rh(s)": [2.56, 2.58, 2.66, 2.69, 2.71], "C14–Rh(s)": [2.18], "C16–Rh(s)": [2.18], "O21–Rh(s)": [2.14, 2.14]}, "own_bonds_Å": {"Rh1–C2": 2.15, "Rh1–C5": 2.19, "C2–C5": 1.41, "C8–C12": 1.5, "Rh1–O13": 2.17, "C12–O13": 1.27, "C12–C14": 1.45, "C14–C16": 1.48, "C16–C17": 1.51, "C16–O21": 1.35}, "bader_charge_e": -0.37, "bader_charges_e": {"Rh1": 0.31, "C2": -0.09, "C5": -0.11, "C8": -0.0, "C12": 0.8, "O13": -1.09, "C14": -0.13, "C16": 0.52, "C17": 0.03, "O21": -0.97}, "work_function_eV": {"clean": 5.14, "with_it": 4.62}, "d_band_centre_of_the_bonded_atoms_when_clean_eV": -1.74, "largest_move_of_a_slab_atom_Å": 0.12, "wavenumbers_cm-1": "54 67 82 89 105 114 128 143 151 162 174 188 204 219 260 281 307 343 357 421 461 491 539 554 575 623 742 796 846 864 882 900 921 962 975 986 1001 1176 1180 1194 1220 1249 1320 1328 1347 1379 1392 1393 1423 1425 1442 1465 2876 2878 2916 2939 2957 2995 3010 3012 3052 3076 3100", "poses_and_their_eV_above_it_on_the_structures_mesh": [["Rh to 5 Rh; C to 1 Rh (×2); O to 2 Rh", 0.0], ["Rh to 5 Rh; C to 1 Rh (×3); H to 1 Rh; O to 1 Rh (×2)", 0.01], ["Rh to 5 Rh; C to 1 Rh (×3); O to 1 Rh", 0.29], ["Rh to 5 Rh; C to 2 Rh; H to 1 Rh; C to 1 Rh (×2); O to 1 Rh", 0.3]], "structure_Å": "Rh1 0.00 0.00 0.81; C2 0.92 -1.01 2.47; H3 1.64 -1.75 2.11; H4 1.33 -0.24 3.13; C5 -0.45 -1.31 2.50; H6 -1.13 -0.75 3.15; H7 -0.79 -2.32 2.23; C8 -0.41 4.11 2.32; H9 -0.37 4.27 3.41; H10 -1.48 3.97 2.04; H11 -0.03 5.01 1.80; C12 0.35 2.87 1.95; O13 -0.28 1.77 2.03; C14 1.75 2.89 1.57; H15 2.18 1.87 1.66; C16 2.77 3.91 1.90; C17 2.63 4.90 3.03; H18 3.55 5.49 3.11; H19 2.46 4.36 3.98; H20 1.78 5.59 2.87; O21 4.04 3.51 1.66; Rh(s) -0.19 1.32 -1.40; Rh(s) 0.37 -1.34 -1.34; Rh(s) 2.23 0.41 -0.69; Rh(s) -1.83 -1.77 0.04; Rh(s) -2.41 0.89 0.02; Rh(s) 1.66 3.06 -0.60; Rh(s) 3.51 4.86 0.08; Rh(s) 4.17 2.13 0.03"}, "run_times": ["a search for a fragment's poses with the learned potential PET-MAD (141 atoms): 1,843 s on 16 vCPUs (Intel Xeon).", "relaxations with a learned potential, and not DFT (141 atoms): 42 s on one shared H100.", "rev-vdW-DF2 relaxation of a slab, 5 runs (120 to 141 atoms): 124 to 943 s each on 16 vCPUs (AMD EPYC, Intel Xeon).", "rev-vdW-DF2 single point on a slab, with a search for lower electronic states, 4 runs (120 to 141 atoms): 351 to 872 s each on 16 vCPUs (AMD EPYC, Intel Xeon).", "r²SCAN+rVV10 single point on a slab, with a search for lower electronic states, 2 runs (120 to 141 atoms): 295 to 418 s each on 16 vCPUs (AMD EPYC).", "optB88-vdW single point on a slab, with a search for lower electronic states, 2 runs (120 to 141 atoms): 85 to 94 s each on 16 vCPUs (AMD EPYC).", "RPBE single point on a slab, with a search for lower electronic states, 2 runs (120 to 141 atoms): 105 to 174 s each on 16 vCPUs (Intel Xeon).", "rev-vdW-DF2 force constants of an adsorbate by finite differences in the DFT code, 4 runs (141 atoms): 1,378 to 1,797 s each on 16 vCPUs (AMD EPYC)."]}